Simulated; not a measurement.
{"formula": "FrTlCuF6", "space_group": "Imma", "property": "relaxed structure and formation energy", "method": {"name": "r²SCAN", "program": "our DFT code", "known_error": "On oxides and halides in our tests, it missed measured formation enthalpies by 0.07 eV per atom and volumes by 1% on average."}, "notes": ["A learned potential took the relaxation's first steps, and DFT finished it. No distortion of lower symmetry was looked for, except any that an order of spins or orbitals brings, so the crystal may be unstable against one.", "The values with spin–orbit coupling rest on a further run, with no atom moved and the spins started along c. All the others leave it out. In our tests on six compounds, our DFT code and VASP differed by 0.01 eV per atom on average in the coupling's effect on the formation energy.", "The hull is built from a list of measured and predicted phases of these elements, in the same method. Most of those were relaxed by a learned potential and then loosely by DFT, which in a few left the potential's cell as it was.", "A label such as F1 counts that element's sites, in the structure's order.", "Our list of phases has no other structure of this formula, so none was compared.", "Nearly all the compounds of Fr from which the hull is built are copies of like elements' compounds, so a missing competing phase is likelier than usual.", "Francium has no stable isotope, so this crystal is radioactive.", "Its gap is called direct or indirect in the zone of the magnetic cell, which is twice as large as the crystal's primitive cell and folds its bands.", "r²SCAN can choose the wrong magnetic order, or give one to a crystal that really has none."], "caution": "Some of these results are doubtful; see the notes after them.", "values": {"formation_energy_eV_per_atom": -2.198, "energy_above_hull_meV_per_atom": 0, "band_gap_eV": 0.74, "gap_is_direct": true, "least_direct_gap_eV": 0.74, "density_g_per_cm3": 6.23, "volume_Å3_per_atom": 17.91, "magnetic_order": "antiferromagnetic", "kind_of_order_is_decided_in_this_method": true, "net_moment_μB_per_formula_unit": 0.0, "formation_energy_with_spin_orbit_eV_per_atom": -2.183, "band_gap_with_spin_orbit_eV": 0.74, "dimensions_of_bonding": 3, "is_polar": false, "nearest_neighbours_Å": {"Cu–F": 1.87, "Tl–F": 2.15, "Fr–F": 3.28}, "neighbours": {"Fr": "12 F at 3.28 to 3.66 Å [2 more F at 4.23 Å]", "Tl": "6 F (4 at 2.15 and 2 at 2.24 Å) [TlF₆ octahedron, angles 82 to 98°]", "Cu": "6 F (2 at 1.87 and 4 at 2.07 Å) [CuF₆ octahedron, uneven bonds]", "F1": "2 Cu at 1.87 Å (156° apart) and 1 Fr at 3.39 Å", "F2": "2 Tl at 2.24 Å (128° apart) and 3 Fr (1 at 3.45 and 2 at 3.66 Å)", "F3": "1 Cu at 2.07 Å, 1 Tl at 2.15 Å (Cu–F–Tl 133°) and 2 Fr at 3.28 and 3.43 Å"}, "shortest_distances_of_other_pairs_Å": {"Cu–Cu": 3.66, "Tl–Cu": 3.86}, "lowest_mixture_of_other_formulas": [{"formula": "FrTlF4", "space_group": "Pbcm", "share_of_atoms": 0.667, "formation_energy_eV_per_atom": -2.379, "structure_is_by_analogy": true}, {"formula": "CuF2", "space_group": "P2_1/c", "share_of_atoms": 0.333, "formation_energy_eV_per_atom": -1.833, "structure_is_from": "the Materials Project"}], "energy_above_that_mixture_meV_per_atom": -1}, "structure": {"cell": {"a": 7.319, "b": 8.044, "c": 10.953}, "sites": [["Fr", "4e", 0, 0.25, 0.5945], ["Tl", "4a", 0, 0, 0], ["Cu", "4c", 0.25, 0.25, 0.25], ["F", "4e", 0, 0.25, 0.285], ["F", "4e", 0, 0.25, 0.9096], ["F", "16j", 0.2217, 0.0676, 0.1183]], "relaxed_in": "r²SCAN", "before_relaxation": {"source": "a guess, made by putting other elements into another crystal's structure, with its cell estimated from like compounds, by learned potentials and a fit to DFT's volumes", "space_group": "Imma", "cell": {"a": 7.433, "b": 8.007, "c": 10.898}, "sites": [["Fr", "4e", 0, 0.25, 0.5918], ["Tl", "4a", 0, 0, 0], ["Cu", "4c", 0.25, 0.25, 0.25], ["F", "4e", 0, 0.25, 0.2743], ["F", "4e", 0, 0.25, 0.9038], ["F", "16j", 0.2265, 0.069, 0.1165]]}}, "notes_on_the_results": {"notes": ["Through its 6 F, Tl shares corners with 2 Tl (Tl–F–Tl 128°) and 4 Cu. Through its 6 F, Cu shares corners with 4 Tl and 2 Cu (Cu–F–Cu 156°). That count leaves out Fr.", "The formation energy is relative to bcc Fr (a calculated form, as the solid has never been made), hcp Tl, fcc Cu and F₂ molecules.", "The relaxed crystal is itself among the listed phases, one built by analogy with a form of CsTlCuF₆.", "Without a U, the gap in r²SCAN of a compound with moments on an open d shell can be several times too narrow."]}, "run_times": {"relaxation_and_ground_state": ["The learned potential PET-MAD, first guess at the structure, which DFT may not use (18 atoms): 17 s on 4 vCPUs (AMD EPYC).", "Our DFT code, r²SCAN single point, 7 runs (18 atoms): from 23 s (45 k-points, light settings) to 75 s (45 k-points, spin-polarised, light settings) on 4 vCPUs (Intel Xeon), summing to 6.8 min.", "Our DFT code, r²SCAN single point, 9 runs (spin-polarised): from 11 s (36 atoms, 24 k-points, light settings) to 84 s (72 atoms, 12 k-points, light settings) on 16 vCPUs, summing to 6.0 min.", "Our DFT code, r²SCAN relaxation, 2 runs (spin-polarised): 1.9 min (18 atoms, 4×4×4 k-mesh, 8 steps) and 3.5 min (36 atoms, 36 k-points, 6 steps) on 16 vCPUs (Intel Xeon).", "Our DFT code, r²SCAN single point with band energies, 3 runs (36 atoms, spin-polarised): from 74 s (72 k-points, bands at 16 k-points) to 3.9 min (72 k-points, bands at 72 k-points) on 16 vCPUs (Intel Xeon), summing to 6.4 min.", "Our DFT code, r²SCAN+SOC single point with band energies (36 atoms, 24 k-points, bands at 14 k-points): 15 min on 16 vCPUs (Intel Xeon).", "Together these used 9.1 vCPU-hours."]}}